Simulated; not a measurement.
{"formula": "Ag2SbO4", "space_group": "P4_122", "property": "relaxed structure and formation energy", "method": {"name": "r²SCAN", "program": "dft", "known_error": "On oxides and halides in our tests, it missed measured formation enthalpies by 0.07 eV per atom and volumes by 1% on average. Its competing phases and elements may have used any of our builds. Put on one zero, their energies agreed within 0.13 meV per atom in nine of ten, but about one magnetic run in fifty ended in another state."}, "notes": ["A learned potential took the relaxation's first steps, and DFT finished it. No distortion of lower symmetry was looked for, except any that an order of spins or orbitals brings, so the crystal may be unstable against one.", "The values with spin–orbit coupling rest on a further run, with no atom moved and the spins started along c. All the others leave it out.", "The hull is built from a list of measured and predicted phases of these elements, in the same method. Most of those were relaxed by a learned potential and then loosely by DFT, which in a few left the potential's cell as it was.", "In our tests the cohesive energies of 22 transition metals missed by 0.4 eV per atom on average, and a compound carries its elements' errors in proportion.", "A label such as Ag1 counts that element's sites, in the structure's order.", "The formation energy is relative to fcc Ag, rhombohedral Sb and O₂ molecules.", "Our list of phases has no other structure of this formula, so none was compared.", "Its gap is called direct or indirect in the zone of the magnetic cell, which is twice as large as the crystal's primitive cell and folds its bands.", "r²SCAN can choose the wrong magnetic order, or give one to a crystal that really has none."], "caution": "Some of these results are doubtful; see the notes after them.", "structure": {"cell": {"a": 6.739, "c": 8.661}, "sites": [["Ag", "4a", 0, 0.2683, 0], ["Ag", "4c", 0.2158, 0.2158, 0.375], ["Sb", "4b", 0.5, 0.2676, 0], ["O", "8d", 0.066, 0.2869, 0.7539], ["O", "8d", 0.2907, 0.487, 0.9798]], "relaxed_in": "r²SCAN", "before_relaxation": {"source": "a calculated one from the Alexandria database", "space_group": "P4_122", "cell": {"a": 6.756, "c": 9.017}, "sites": [["Ag", "4a", 0, 0.2683, 0], ["Ag", "4c", 0.2173, 0.2173, 0.375], ["Sb", "4b", 0.5, 0.2682, 0], ["O", "8d", 0.0643, 0.285, 0.7522], ["O", "8d", 0.2896, 0.4902, 0.9758]]}}, "values": {"formation_energy_eV_per_atom": -0.788, "energy_above_hull_meV_per_atom": 78, "cohesive_energy_eV_per_atom": 3.6, "band_gap_eV": 0.22, "gap_is_direct": false, "least_direct_gap_eV": 0.26, "density_g_per_cm3": 6.78, "volume_Å3_per_atom": 14.05, "magnetic_order": "antiferromagnetic", "kind_of_order_is_decided_in_this_method": true, "net_moment_μB_per_formula_unit": 0.0, "formation_energy_with_spin_orbit_eV_per_atom": -0.783, "band_gap_with_spin_orbit_eV": 0.21, "dimensions_of_bonding": 3, "is_polar": false, "nearest_neighbours_Å": {"Sb–O": 1.98, "Ag–O": 2.18}, "neighbours": {"Ag1": "6 O (2 at 2.18, 2 at 2.37 and 2 at 2.46 Å)", "Ag2": "4 O (2 at 2.25 and 2 at 2.42 Å) [AgO₄, with angles of 86, 105, 113 and 127°]", "Sb": "6 O (2 at 1.98, 2 at 2.00 and 2 at 2.05 Å) [SbO₆ octahedron, angles 80 to 96°]", "O1": "1 Sb at 1.98 Å and 3 Ag (1 at 2.18, 1 at 2.25 and 1 at 2.37 Å)", "O2": "2 Sb at 2.00 and 2.05 Å (100° apart) and 2 Ag at 2.42 and 2.46 Å"}, "shortest_distances_of_other_pairs_Å": {"Sb–Sb": 3.1, "Ag–Sb": 3.22, "Ag–Ag": 3.35}, "lowest_mixture_of_other_formulas": [{"formula": "AgSbO3", "space_group": "Fd-3m", "share_of_atoms": 0.714, "formation_energy_eV_per_atom": -1.151, "structure_is_from": "the Materials Project"}, {"formula": "AgO", "space_group": "P2_1/c", "share_of_atoms": 0.286, "formation_energy_eV_per_atom": -0.156, "structure_is_from": "the Materials Project"}], "energy_above_that_mixture_meV_per_atom": 78}, "notes_on_the_results": {"notes": ["Through its 6 O, Ag1 shares edges with 2 Ag and 4 Sb, and corners with 6 Ag (Ag–O–Ag 107 to 108°). Through its 4 O, Ag2 shares corners with 6 Ag (Ag–O–Ag 107 to 108°) and 6 Sb. Through its 6 O, Sb shares edges with 4 Ag and 2 Sb, and corners with 6 Ag.", "Spin–orbit coupling changes the gap by at most a third, and on average narrows the direct gaps by under a third of the least one, so the bands are taken not to be inverted by it. Its band edges weren't searched for again with spin–orbit coupling, so its gap with that may be too wide.", "Without a U, the gap in r²SCAN of a compound with moments on an open d shell can be several times too narrow."]}, "run_times": {"relaxation_and_ground_state": ["The learned potential PET-MAD, first guess at the structure, which DFT may not use (28 atoms): 20 s on 4 vCPUs (AMD EPYC).", "r²SCAN single point, 4 runs (28 atoms): from 25 s (54 k-points, light settings) to 44 s (54 k-points, spin-polarised, light settings) on 4 vCPUs (AMD EPYC), summing to 2.4 min.", "r²SCAN single point, 12 runs (spin-polarised): from 12 s (28 atoms, 54 k-points, light settings) to 57 s (56 atoms, 32 k-points, light settings) on 16 vCPUs (AMD EPYC), summing to 5.9 min.", "r²SCAN relaxation, 2 runs (spin-polarised): 45 s (28 atoms, 96 k-points, 7 steps) and 2.6 min (56 atoms, 108 k-points, 5 steps) on 16 vCPUs (AMD EPYC).", "r²SCAN single point with band energies, 3 runs (56 atoms, spin-polarised): from 52 s (3×3×3 k-mesh, bands at 11 k-points) to 2.4 min (108 k-points, bands at 35 k-points) on 16 vCPUs (AMD EPYC), summing to 4.5 min.", "r²SCAN+SOC single point with band energies (56 atoms, 3×3×3 k-mesh, bands at 11 k-points): 1.9 min on 16 vCPUs (AMD EPYC).", "Together these used 4.4 vCPU-hours."]}}